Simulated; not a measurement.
{"formula": "InGa7O12", "space_group": "P-1", "property": "point defect", "of": {"defect": "Si on Ga's site", "site": ["Ga", "2i", 0.4175, 0.4071, 0.7948]}, "method": {"name": "r²SCAN supercell at one k-point, searched from several starting structures in PBEsol, corrected for its size, and set against HSE06's band edges", "program": "VASP 6.6.1, with our DFT code for the band edges and the permittivity, and pydefect 0.10.1 for the correction", "known_error": "Twenty donors' levels were 0.15 eV from measured ones on average, but the seven deeper than 0.1 eV were 0.4 off and the worst 1.4; formation energies were 0.5 eV off for Schottky and Frenkel pairs, nearly all in halides, and a like calculation of neutral oxygen vacancies was 0.8 eV off."}, "notes": ["Charges from +1 to −1 were calculated, in a supercell of 120 atoms whose images lie 9.9 Å apart. There, at one mean-value k-point, away from Γ, VASP relaxed eleven defect structures with PBEsol, and then, with r²SCAN, the best at each charge that the defect held. A relaxation stops, often at its first step in the second functional, once it is predicted to gain under 4 meV more in the first or 8 meV in the second, and that gain is counted. One that runs out of steps may have up to 50 meV left. The size correction (after Kumagai and Oba) uses a static permittivity of 9.9 to 12.3 by axis. Of three sites it is on the one that is lowest at a charge of +1, by 0.02 and 0.63 eV in PBEsol. Its other charges were started only there, and on another site its levels may differ. Of the seven sites that Ga has, only three were calculated.", "The remaining notes are on the crystal's structure and ground state.", "The gap in r²SCAN is typically 20 to 30% too narrow, by our tests."], "caution": "Some of these results are doubtful; see the notes after them.", "values": {"host_band_gap_eV": 3.94, "stable_charges": [1, 0], "transition_levels": [{"charges": "+1/0", "above_valence_band_eV": 3.9, "below_conduction_band_eV": 0.03, "kind": "shallow donor"}], "formation_energy_with_fermi_level_at_valence_band_top_eV": {"+1": -2.97, "0": 0.94}, "formation_energy_with_fermi_level_in_mid_gap_eV": -1.0, "growth_for_these_energies": {"favours_the_defect": "most", "chemical_potentials_from_elements_at_0_K_eV": {"Si": -3.0, "Ga": -0.59}, "in_equilibrium_with": ["the phases into which the crystal would decompose, in its place", "solid Ga₂O₃ from the Materials Project", "solid InO from Alexandria", "solid In₂Si₂O₇ from the Materials Project"]}}, "structure": {"cell": {"a": 7.648, "b": 7.747, "c": 8.508, "alpha": 72.23, "beta": 75.52, "gamma": 67.08}, "sites": [["In", "2i", 0.0227, 0.2895, 0.2882], ["Ga", "2i", 0.0923, 0.0959, 0.7071], ["Ga", "2i", 0.1645, 0.6662, 0.0469], ["Ga", "2i", 0.2274, 0.4593, 0.4589], ["Ga", "2i", 0.2801, 0.0402, 0.0355], ["Ga", "2i", 0.3498, 0.8414, 0.4509], ["Ga", "2i", 0.4175, 0.4071, 0.7948], ["Ga", "2i", 0.4774, 0.2107, 0.2099], ["O", "2i", 0.0352, 0.3173, 0.536], ["O", "2i", 0.0561, 0.2724, 0.0384], ["O", "2i", 0.1259, 0.8711, 0.1334], ["O", "2i", 0.1369, 0.8988, 0.6093], ["O", "2i", 0.2163, 0.4606, 0.6877], ["O", "2i", 0.2259, 0.4456, 0.2201], ["O", "2i", 0.3023, 0.0197, 0.8104], ["O", "2i", 0.3021, 0.0537, 0.2687], ["O", "2i", 0.3708, 0.6182, 0.8786], ["O", "2i", 0.3724, 0.6361, 0.3702], ["O", "2i", 0.4452, 0.2248, 0.4411], ["O", "2i", 0.4649, 0.1912, 0.973]], "relaxed_in": "r²SCAN", "starting_structure": "an ordered model of a disordered alloy, made by putting other elements into a structure from the Materials Project or the Crystallography Open Database and relaxing it with the learned potential PET-OMat"}, "ground_state": {"method": "r²SCAN", "program": "our DFT code", "energy_above_hull_meV_per_atom": 7, "magnetic_order": "none"}, "notes_on_the_results": {"notes": ["Aligned by the mean electrostatic potential, HSE06's valence-band top lies 0.85 eV below r²SCAN's, and its conduction-band bottom 0.31 eV above r²SCAN's, whose gap is 2.78 eV with the supercell's settings. Unless it is said below, a deep level stays put while those edges move, so its depth changes by that edge's shift.", "The level (+1/0) is shallow: no deeper state of its electron was found by a search that began in PBEsol, and a hydrogen-like model with a calculated band mass of 0.26 free-electron masses binds it by roughly 0.03 eV.", "At a charge of +1, it has 4 O at 1.66 Å, where Ga had 4 O at 1.83 to 1.87 Å.", "These energies put the crystal 7 meV per atom above its competing phases of other formulas, which is within the functional's error, so it is taken as level with them, which narrows the chemical potentials' range or fixes them.", "At a charge of −1 the extra electrons spread widely from each of the search's usual starting structures that settled in PBEsol, whose conduction band lies too low. So four distorted starting structures were relaxed again at a k-point where that band lies 1.12 eV higher. The lowest structure that kept those electrons localised was relaxed in r²SCAN at the usual k-point, and kept them there too.", "With the Fermi level at the valence-band top, the formation energy is 7.10 eV at a charge of −1. By these runs that charge is never stable, and in a larger cell the defect may not keep it.", "O₂ is taken as no richer than at 1000 K and 1 bar, and all else is at 0 K. With the Fermi level less than 2.97 eV above the valence-band top its energy is below zero, so it would form until it had pushed the Fermi level back.", "Only the nearest neighbours are listed, so longer bonds may be left out. HSE06 often makes so wide a gap too narrow, by a few tenths of an eV or, in the widest, by over 2 eV, so levels may lie further from one edge or both than is given, and one just inside the true gap may be missed. The edges' error also passes into the formation energies of charged states, and of those with a shallow or localised carrier."]}, "run_times": {"this_property": ["Our DFT code, r²SCAN single point (40 atoms, 3×3×3 k-mesh): 18 s on 4 vCPUs (Intel Xeon 6975P-C).", "Our DFT code, HSE06 single point (40 atoms, 3×3×3 k-mesh): 2.3 min on 32 vCPUs (AMD EPYC).", "Our DFT code, r²SCAN single point with band energies (40 atoms, 48 k-points, bands at 4 k-points): 41 s on 4 vCPUs (Intel Xeon 6975P-C).", "Our DFT code, r²SCAN DFPT Γ-point phonons, permittivity and Born charges with their ground state (40 atoms, 48 k-points, further k-points of its own for the field's response): 7.9 min on 16 vCPUs (AMD EPYC).", "pydefect, finite-size charge corrections, 11 runs: 2 s each on 4 vCPUs (Intel Xeon), summing to 22 s.", "Its runs, timed or not, include those on the perfect crystal, and any on an element, but not those behind its hull of competing phases."]}}